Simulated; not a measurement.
{"formula": "Ti3GeN", "space_group": "Cmcm", "property": "Bader charges", "method": {"name": "r²SCAN, with Bader's analysis of the density", "program": "our DFT code", "known_error": "In our tests on over 100 crystals, our DFT code's and VASP's mean charges of an element differed by 0.01 e in the median, and by about 0.3 e at most, in perchlorates, where our DFT code's match a calculation with all the electrons."}, "notes": ["Sites are numbered by element in the order of the structure's list, and are given only where an element's atoms differ by 0.05 e or more.", "A Bader charge is not an oxidation state: in a salt it's usually smaller, and in an alloy it also counts how the atoms share the space.", "Our own script averages the atoms' charges, and gives any maximum of the density on a bond between two like atoms of a non-metal or metalloid to those atoms.", "Electrons between the atoms, as in an electride, count as an atom's unless the density has a maximum there."], "structure": {"cell": {"a": 3.17, "b": 10.455, "c": 8.065}, "sites": [["Ti", "4c", 0, 0.049, 0.25], ["Ti", "8f", 0, 0.373, 0.0479], ["Ge", "4c", 0, 0.7459, 0.25], ["N", "4a", 0, 0, 0]], "relaxed_in": "r²SCAN", "starting_structure": "a calculated one, made by putting other elements into a structure from the Materials Project or the Crystallography Open Database and relaxing it with the learned potential PET-OMat"}, "values": {"mean_charges_e": {"Ti": 1.24, "Ge": -1.81, "N": -1.92}, "charges_of_unlike_sites_e": {"Ti1": 1.18, "Ti2": 1.28}, "mean_basin_volumes_Å3": {"Ti": 10.8, "Ge": 22.8, "N": 11.6}}, "ground_state": {"method": "r²SCAN", "program": "our DFT code", "energy_above_hull_meV_per_atom": 0, "magnetic_order": "none"}, "run_times": {"this_property": ["Our DFT code, r²SCAN single point with Bader charges (10 atoms, 648 k-points): 32 s on 4 vCPUs (AMD EPYC)."]}}